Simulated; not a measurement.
{"material": "amorphous Si₇₁Y₂₀La₉ oxynitride with 32% N", "nominal_atomic_percent": {"La": 3.46, "N": 19.69, "O": 41.84, "Si": 27.32, "Y": 7.69}, "how_its_cells_were_made": "The learned potential PET-MAD-S 1.6 cooled 6 melts of about 99 atoms (starting temperature 4000 to 4500 K) at 87 to 98 K/ps, with its pressure corrected to DFT's, to 45% of their starting temperature, and then to 300 K in a few ps. VASP, in r²SCAN+rVV10 without spin, then relaxed each glass's atoms and volume at 0 K. Springs kept the hot anions from pairing. So fast a quench leaves more disorder than a real glass has, and the composition may really crystallise or unmix.", "cell": "Number 3 of 6. One cell's values scatter about the glass's.", "atoms_in_the_cell": {"La": 3, "N": 20, "O": 41, "Si": 28, "Y": 7}, "structure": {"method": "A learned potential's quench, last relaxed in r²SCAN+rVV10 by our DFT code.", "cubic_cell_side_angstrom": 11.024, "positions_angstrom": {"La": [[2.1, 10.09, 9.6], [6.97, 2.92, 3.53], [10.36, 4.87, 9.66]], "N": [[10.4, 8.17, 2.06], [1.25, 10.07, 2.46], [4.44, 8.91, 3.02], [7.32, 9.23, 4.05], [4.34, 1.77, 7.04], [9.78, 2.86, 2.11], [2.05, 7.38, 2.27], [8.88, 4.95, 3.5], [4.72, 6.84, 1.31], [4.93, 10.61, 5.06], [9.08, 2.31, 4.9], [8.45, 4.57, 8.0], [6.41, 10.45, 0.35], [3.18, 4.82, 2.8], [5.29, 7.89, 5.59], [6.01, 5.26, 3.31], [9.63, 2.41, 10.25], [8.27, 8.63, 0.32], [8.36, 1.83, 7.61], [2.32, 1.98, 2.48]], "O": [[2.94, 5.41, 6.64], [3.67, 0.3, 0.09], [7.92, 7.02, 2.19], [5.45, 0.77, 9.31], [9.62, 6.1, 0.34], [0.51, 4.31, 6.58], [1.41, 5.59, 8.98], [3.9, 10.05, 7.47], [0.48, 5.23, 2.06], [7.82, 8.48, 6.62], [7.2, 0.65, 5.45], [2.77, 8.87, 5.2], [8.54, 10.99, 9.71], [4.66, 2.72, 3.36], [8.63, 7.07, 8.73], [9.87, 6.74, 6.5], [6.84, 5.68, 10.04], [2.6, 3.42, 5.01], [6.26, 6.19, 7.58], [6.63, 0.41, 2.91], [10.03, 9.08, 7.92], [8.71, 0.66, 1.33], [0.03, 3.7, 4.01], [0.31, 1.03, 0.89], [4.32, 9.26, 9.94], [9.7, 10.95, 6.05], [3.94, 2.92, 9.72], [6.82, 9.2, 9.02], [4.94, 4.27, 0.88], [1.19, 10.18, 7.03], [1.43, 5.81, 4.53], [6.41, 2.1, 1.11], [0.18, 8.69, 5.26], [6.08, 3.26, 8.5], [0.04, 0.92, 3.58], [1.29, 8.74, 0.02], [1.8, 7.72, 7.37], [10.64, 0.59, 8.42], [3.81, 6.66, 8.73], [7.49, 6.59, 4.9], [6.87, 3.74, 6.01]], "Si": [[9.86, 1.77, 0.77], [1.77, 5.82, 2.91], [1.49, 8.77, 6.14], [3.08, 3.13, 3.47], [9.14, 7.83, 7.37], [3.65, 7.78, 2.15], [4.4, 0.23, 6.55], [4.99, 10.67, 10.4], [4.84, 2.12, 8.6], [7.41, 3.31, 7.53], [8.62, 1.19, 6.04], [10.25, 2.3, 3.74], [7.08, 0.67, 1.32], [6.51, 10.68, 4.37], [4.75, 5.31, 2.11], [10.62, 10.44, 7.3], [9.24, 1.28, 9.06], [1.19, 0.71, 2.29], [2.4, 6.32, 7.99], [0.94, 8.63, 1.62], [1.77, 4.66, 5.67], [7.69, 9.72, 10.25], [6.98, 8.11, 5.28], [10.25, 4.42, 2.68], [9.21, 7.48, 1.08], [7.58, 5.95, 3.36], [7.52, 5.87, 8.61], [4.3, 9.01, 4.7]], "Y": [[5.22, 8.3, 8.06], [4.14, 2.24, 0.97], [5.36, 5.48, 5.71], [9.58, 4.77, 5.79], [4.87, 5.03, 9.91], [6.42, 8.54, 1.77], [10.26, 9.7, 3.68]]}}, "density": {"method": "The volume that VASP's r²SCAN+rVV10 gave after the learned potential's quench.", "known_error": "It was 4% from the measured density (root mean square) in 45 oxide glasses and dense films.", "g_per_cm3": 3.42}, "thermal_conductivity": {"method": "Calculated by the harmonic theory of Allen and Feldman, in r²SCAN+rVV10 without spin, by our plane-wave PAW DFT code. That relaxed the cell's atoms again at its volume, to 0.003 eV/Å, and found its force constants by perturbation theory, at 500 eV and Γ. They were interpolated to 4×4×4 wavevectors, with the long-ranged forces of the Born charges. A mode's diffusivity sums its couplings to the others by the heat flux, and we gave that sum's delta function a Gaussian's standard deviation of 1.5 meV, which is four spacings of the lower half of the modes. The modes have Bose–Einstein statistics, and the structure is frozen at every temperature. Anharmonicity, the long free paths of sound waves, any electrons' heat and a film's interfaces are left out.", "known_error": "It usually reads low, and it failed its check on films. For about 55 bulk oxide glasses at room temperature, it gave a median 0.8 of the measured value, and 0.65 to 1.1 for eight in ten. About a quarter of those were measured as diffusivities, which we multiplied by our own heat capacities. For 19 oxide and nitride films the median was 0.8 too, but that range was 0.5 to 1.6, and it predicted the changes between one laboratory's films no better than assuming none. In–Zn and In–Ga–Zn oxides read 0.45 to 0.75, and no oxide of Hf or Zr could be checked. Other temperatures are nearly unchecked, and the cold values can be much lower still, as Si₃N₄'s was at 100 K.", "at_300_k_w_per_m_k": 0.74, "along_x_y_and_z_at_300_k_w_per_m_k": [0.756, 0.81, 0.654], "by_temperature_w_per_m_k": {"100 K": 0.35, "150 K": 0.496, "200 K": 0.602, "250 K": 0.681, "300 K": 0.74, "400 K": 0.821, "500 K": 0.871, "600 K": 0.903}}, "dielectric_response": {"method": "Perturbation theory in r²SCAN+rVV10 by our DFT code, on a shifted 2×2×2 mesh, with the ions' part from the harmonic modes at Γ. One soft mode can dominate that part in a cell.", "known_error": "These weren't themselves checked against measurements. In 356 oxide cells both constants were a median 2% above those of a method in VASP, whose static constant erred by about 25% against measured oxides. That one was 1.6 to 1.8 times too high for five of nine films with much La or Zr, and only 0.4 to 0.6 of the four highest measured constants, those of Nb₂O₅, SrTa₂O₆, LaLuO₃ and a bismuth borate.", "electronic_dielectric_constant": 3.22, "static_dielectric_constant": 9.19, "mean_born_charges_e": {"La": 3.98, "N": -2.28, "O": -1.96, "Si": 3.19, "Y": 3.52}}, "run_times": ["r²SCAN+rVV10 relaxation, perturbation theory with a field and Allen–Feldman sums in our DFT code (99 atoms): 435 s on 16 vCPUs (AMD EPYC)."]}